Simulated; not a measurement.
{"formula": "SrIn2Se4", "space_group": "I422", "property": "band gap under pressure", "method": {"name": "r²SCAN+rVV10, from cells of slightly less and more volume with the shape and atoms relaxed, at 0 K", "program": "dft", "known_error": "In our tests of r²SCAN on nine mostly stiff crystals without moments, the gap's dE/d ln V was on average 1.0 eV from the measured one and its dE/dP 7 meV per GPa, though a soft crystal's error per GPa can be many times that."}, "notes": ["The remaining notes are on the crystal's structure and ground state.", "The gap in r²SCAN+rVV10 is typically 20 to 30% too narrow, by our tests."], "caution": "Some of these results are doubtful; see the notes after them.", "structure": {"cell": {"a": 7.781, "c": 6.678}, "sites": [["Sr", "2a", 0, 0, 0], ["In", "4c", 0, 0.5, 0], ["Se", "8j", 0.1817, 0.6817, 0.25]], "relaxed_in": "r²SCAN+rVV10", "starting_structure": "a calculated one from the Alexandria database"}, "values": {"gap_slope_with_pressure_meV_per_GPa": 28.9, "gap_slope_with_log_volume_eV": -0.93, "least_direct_gap_slope_with_log_volume_eV": -0.8, "hydrostatic_bulk_modulus_GPa": 32.3}, "ground_state": {"method": "r²SCAN+rVV10", "program": "dft", "energy_above_hull_meV_per_atom": 43, "band_gap_eV": 2.22, "magnetic_order": "none"}, "notes_on_the_results": {"notes": ["With 2% less and more volume (steps of 0.02 in ln V), and the shape and atoms relaxed, the pressure changes by +0.67 and −0.62 GPa, which is a bulk modulus of 32.3 GPa. Each 1% of volume changes a by 0.41% and c by 0.19%.", "The r²SCAN+rVV10 gap changes by +17 meV when squeezed and by −20 meV when stretched, so dE/d ln V is −0.93 eV and dE/dP is 28.9 meV per GPa.", "The least direct gap changes by +13 meV when squeezed and by −19 meV when stretched, so its dE/d ln V is −0.80 eV and its dE/dP is 24.8 meV per GPa.", "A slope of under 1 eV in the volume is within the method's error, so even its sign is unsure.", "The remaining notes are on the crystal's structure and ground state.", "The crystal lies 43 meV per atom above another structure of this formula, one from the Materials Project in space group Fddd."]}, "run_times": {"this_property": ["r²SCAN+rVV10 relaxation in a fixed cell, 5 runs (7 atoms, 192 k-points): from 5 s to 16 s (both of those: 3 steps) on 16 vCPUs, summing to 45 s.", "r²SCAN+rVV10 single point with band energies, 3 runs (7 atoms, 45 k-points, bands at 40 k-points): 19 to 46 s each on 4 vCPUs (Intel Xeon), summing to 84 s.", "Together these used 18 vCPU-minutes."]}}